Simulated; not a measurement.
{"formula": "Mg2Si2AsP3", "space_group": "C2", "property": "second-order optical susceptibility", "method": {"name": "r²SCAN perturbation theory to third order, for the electrons at low frequency with the ions held", "program": "The DFT code, with our own scripts for the figures over directions", "known_error": "In our tests on 17 crystals with gaps over 1.5 eV in r²SCAN, a main entry was typically 15% from the one measured with infrared light and at worst 3 times it, in NaNO₂, and small entries were far rougher."}, "notes": ["The response has local fields but no excitons, and keeps r²SCAN's own gap, which is about 1.6 eV on its k-mesh, though a mesh can miss the band edges.", "d is half of χ⁽²⁾, in Voigt's notation with x along a, y along b and z normal to both. Symmetry, and Kleinman's at low frequency, gives the entries that aren't listed, and all change sign in the inverted crystal.", "A powder's d is Kurtz and Perry's root mean square over orientations, which ignores phase matching. The largest d is a size, without its sign.", "Miller's ratio is the powder's d over the cube of the mean linear susceptibility.", "The remaining notes are on the crystal's structure and ground state.", "The gap in r²SCAN is typically 20 to 30% too narrow, by our tests."], "caution": "Some of these results are doubtful; see the notes after them.", "values": {"powder_d_pm_per_V": 36.9, "largest_d_with_pump_and_harmonic_polarised_alike_pm_per_V": 51.7, "light_polarised_for_that_d": "at θ = 39° from z and φ = 67° from x", "d_pm_per_V": {"d23": -36.3, "d16": 34.9, "d14": -25.2, "d22": -2.67}, "refractive_indices_for_light_polarised": {"along b": 2.8, "at θ = 31° from z and φ = 180° from x": 2.804, "at θ = 59° from z and φ = 0° from x": 2.862}, "miller_ratio_pm_per_V": 0.109}, "structure": {"cell": {"a": 11.772, "b": 5.751, "c": 5.789, "beta": 118.86}, "sites": [["Mg", "4c", 0.129, 0, 0.8723], ["Si", "4c", 0.127, 0.512, 0.3821], ["As", "2a", 0, 0.2939, 0], ["P", "2b", 0, 0.7171, 0.5], ["P", "4c", 0.2502, 0.2594, 0.7063]], "relaxed_in": "r²SCAN", "starting_structure": "a calculated one from the Open Quantum Materials Database"}, "ground_state": {"method": "r²SCAN", "program": "dft", "energy_above_hull_meV_per_atom": 3, "magnetic_order": "none"}, "notes_on_the_results": {"notes": ["The k-points, the basis and the real-space grids leave an error of up to about 25% of the largest entry of χ⁽²⁾. That is the program's own bound, whose part from the k-points was 2 to 25 times the true error in our tests."]}, "run_times": {"this_property": ["r²SCAN DFPT Raman tensors and χ⁽²⁾ with their ground state, 2 runs (8 atoms, 6×6×6 k-mesh for the field's response in a reduced basis): 4.2 min (6×6×6 k-mesh) and 5.4 min (4×4×4 k-mesh) on 16 vCPUs (AMD EPYC)."]}}